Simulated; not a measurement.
{"formula": "In2Bi", "space_group": "P6_3/mmc", "property": "optical response and colour of a metal", "method": {"name": "r²SCAN+rVV10", "program": "dft", "known_error": "In our tests on 21 metals, its reflectance near 633 nm missed the measured one by 4 percentage points in the median, but by 19 to 28 in copper, TiN and AuAl₂, and in an earlier test by 38 in VN."}, "notes": ["The spectrum is that of independent particles, without local fields or spin–orbit coupling. The free electrons' damping isn't calculated, but taken as 0.1 eV. The transitions between bands are smeared by 0.1 eV, and their lifetimes, which would smooth peaks and dips, are left out.", "A reflectance is a flat surface's at normal incidence, and the colour is that of its mirror reflection in daylight. They and ε are means over polarisations. The film is free-standing and has that mean ε, and the sunlight is AM1.5G. The sphere is far smaller than the wavelength, and a value for a range is a mean over photon energy. The dip is the lowest clear local minimum from 390 to 750 nm, and its place is only rough.", "The lowest plasmon is taken as the first energy at which ε₁ rises through zero with an ε₂ under 2, or under 5 if that zero is sharp. The strongest peak of energy loss can lie far higher. Over 8 eV ε₁ often grazes zero, so the plasmon can be many eV wide, and another zero could have counted. Its energy hasn't been tested against measurement."], "caution": "The crystal's structure or ground state is in some doubt; see the notes after the results.", "structure": {"cell": {"a": 5.494, "c": 6.492}, "sites": [["In", "2a", 0, 0, 0], ["In", "2c", "1/3", "2/3", 0.25], ["Bi", "2d", "1/3", "2/3", 0.75]], "relaxed_in": "r²SCAN+rVV10", "starting_structure": "a calculated one from the Materials Project"}, "values": {"unscreened_plasma_energy_of_free_electrons_eV": 6.42, "least_unscreened_plasma_energy_over_polarisations_eV": 6.36, "polarisation_of_plasmon_and_onset": "none, as they are those of the mean ε", "lowest_plasmon_eV": 11.79, "interband_onset_eV": null, "reflectance_percent": {"450 nm": 79, "550 nm": 77, "633 nm": 74, "650 nm": 74}, "permittivity_at_633_nm": {"ε1": -22, "ε2": 33}, "dip_in_reflectance": {"wavelength_nm": 650, "reflectance_percent": 74}, "interband_ε2": {"0.5 eV": 125, "0.75 eV": 97, "1 eV": 73, "1.25 eV": 55, "1.5 eV": 40, "2 eV": 32, "3 eV": 11, "5 eV": 2.2}, "plasmonic_quality_−ε1/ε2_at_633_nm": 0.66, "colour_CIELAB": {"L*": 90, "a*": 0, "b*": -2, "C*": 2}, "sunlight_absorbed_by_an_opaque_piece_percent": 21, "daylight_through_a_10_nm_film_percent": 11, "width_of_hyperbolic_range_eV": 0.0, "absorption_of_a_small_sphere_in_water_um2_per_um3": {"400 to 700 nm": 7.1, "700 to 1350 nm": 2.2}, "mean_interband_ε2_from_800_to_2500_nm": 76}, "ground_state": {"method": "r²SCAN+rVV10", "program": "dft", "energy_above_hull_meV_per_atom": 48, "magnetic_order": "none"}, "notes_on_the_results": {"notes": ["With the transitions between bands, the lowest plasmon lies at 11.79 eV, where the mean ε₁ rises through zero and ε₂, with the free electrons' part, is 0.32.", "The mean ε₂ of the transitions between bands is already over 1 at 0.3 eV, the lowest energy that is looked at, so no onset is given. A clear window, in which it stays under 1 just above the plasmon, is looked for only where the plasmon lies under 5 eV.", "At 633 nm, depending on the polarisation, it reflects 71% across c and 80% along c, a contrast of 10 points by the unrounded values.", "The absorption of a small sphere of it in water has no strong, clear peak between 0.5 and 5 eV, but rises to 95 μm² per μm³ by 5 eV. The sphere's plasmon needs ε₁ near −3.5 and a small ε₂.", "The remaining notes are on the crystal's structure and ground state.", "Only estimates put some other structures of this formula higher, so one may still be lower. They rest on stored DFT results in the DFT code's r²SCAN, shifted by a fit to the scale of the DFT code's r²SCAN+rVV10. Only the shift depends on structures that a learned potential relaxed."]}, "run_times": {"this_property": ["r²SCAN+rVV10 single point with independent-particle optics (6 atoms, 448 k-points, 47 empty bands): 9.5 min on 4 vCPUs (AMD EPYC)."]}}